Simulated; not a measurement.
{"formula": "Ba2GeAs2", "space_group": "P2_1/c", "property": "Seebeck coefficient against doping and temperature", "of": {"carriers": "holes"}, "method": {"name": "Boltzmann equation at a constant relaxation time, on r²SCAN's bands with spin–orbit coupling and without rVV10", "program": "The DFT code and BoltzTraP2 26.3.1", "known_error": "In our tests on 18 doped crystals with gaps under 1 eV in r²SCAN, it missed 76 measured coefficients by 24 μV/K in the median, and nine in ten by under 100. Our checks add no k-points between the lines that a note describes, so a value can occasionally be off by several times what they show, above all where many bands cross near an edge, as in a supercell."}, "notes": ["Each mass is that of one parabolic band with as many holes and the same conductivity or Seebeck coefficient. Those are of the holes alone, and count the undoped crystal's own among them.", "The values without an axis are for grains of all orientations side by side. In so low a symmetry the axes are the conductivity's principal ones, which are found anew at each doping and temperature.", "While one sign of carrier conducts, the coefficient depends on how the relaxation time changes with energy, and not on its length. The second set of values has scattering in proportion to the density of states, which in doped crystals missed measurements by more, nearly always falling short, and sometimes had the wrong sign.", "Doping only moves the Fermi level in the static crystal's bands, which is crude at 10²¹ per cm³. Phonon drag and polarons are left out, and whether the crystal can be so doped or so heated isn't calculated."], "caution": "Some of these results are doubtful; see the notes after them.", "structure": {"cell": {"a": 8.743, "b": 9.69, "c": 7.662, "beta": 106.04}, "sites": [["Ba", "4e", 0.0034, 0.1418, 0.2577], ["Ba", "4e", 0.4824, 0.6625, 0.1022], ["Ge", "4e", 0.3604, 0.0318, 0.9756], ["As", "4e", 0.2363, 0.6003, 0.6637], ["As", "4e", 0.2436, 0.099, 0.6671]], "relaxed_in": "r²SCAN+rVV10", "starting_structure": "a calculated one from the Materials Project"}, "values": {"net_doping_per_cm3": [1e+18, 1e+19, 1e+20, 1e+21], "seebeck_coefficient_microvolt_per_K": {"300 K": [476, 283, 126, 57], "600 K": [530, 404, 222, 90], "900 K": [-123, 304, 277, 110]}, "seebeck_coefficient_with_scattering_by_density_of_states_microvolt_per_K": {"300 K": [404, 212, 58, -3], "600 K": [471, 311, 129, 16], "900 K": [-66, 261, 186, 40]}, "seebeck_coefficient_by_axis_microvolt_per_K": {"best conducting": {"300 K": [482, 289, 126, 67], "600 K": [585, 399, 216, 104], "900 K": [-226, 365, 282, 124]}, "second": {"300 K": [498, 305, 151, 46], "600 K": [500, 437, 252, 76], "900 K": [-365, 314, 286, 94]}, "third": {"300 K": [439, 245, 85, 40], "600 K": [426, 352, 174, 59], "900 K": [382, 88, 229, 78]}}, "conductivity_over_relaxation_time_1e18_per_ohm_m_s": {"300 K": [0.031, 0.31, 2.7, 16], "600 K": [0.025, 0.23, 2.2, 15], "900 K": [0.16, 0.23, 1.7, 12]}, "conductivity_over_relaxation_time_by_axis_1e18_per_ohm_m_s": {"best conducting": {"300 K": [0.049, 0.48, 4.3, 27], "600 K": [0.038, 0.37, 3.4, 24], "900 K": [0.26, 0.32, 2.6, 21]}, "second": {"300 K": [0.024, 0.24, 2.3, 17], "600 K": [0.025, 0.23, 2.2, 16], "900 K": [0.12, 0.26, 1.9, 13]}, "third": {"300 K": [0.021, 0.2, 1.3, 4.7], "600 K": [0.012, 0.11, 0.88, 3.9], "900 K": [0.11, 0.1, 0.6, 3.2]}}, "undoped_seebeck_coefficient_microvolt_per_K": {"300 K": -302, "600 K": -229, "900 K": -195}, "undoped_seebeck_coefficient_with_scattering_by_density_of_states_microvolt_per_K": {"300 K": 336, "600 K": -29, "900 K": -132}, "undoped_seebeck_coefficient_by_axis_microvolt_per_K": {"best conducting": {"300 K": -833, "600 K": -430, "900 K": -287}, "second": {"300 K": -411, "600 K": -453, "900 K": -404}, "third": {"300 K": 934, "600 K": 521, "900 K": 352}}, "undoped_conductivity_over_relaxation_time_1e18_per_ohm_m_s": {"300 K": 5.8e-06, "600 K": 0.011, "900 K": 0.17}, "undoped_conductivity_over_relaxation_time_by_axis_1e18_per_ohm_m_s": {"best conducting": {"300 K": 9e-06, "600 K": 0.017, "900 K": 0.28}, "second": {"300 K": 4.3e-06, "600 K": 0.0081, "900 K": 0.13}, "third": {"300 K": 4.2e-06, "600 K": 0.0071, "900 K": 0.097}}, "undoped_carriers_of_each_sign_per_cm3": {"300 K": 75000000000000.0, "600 K": 1.7e+17, "900 K": 3.1e+18}, "fermi_level_below_the_valence_band_top_eV": {"300 K": [-0.08, -0.01, 0.07, 0.24], "600 K": [-0.22, -0.1, 0.03, 0.22], "900 K": [-0.31, -0.22, -0.04, 0.19]}, "conductivity_mass_in_electron_masses": {"300 K": [0.9, 0.92, 1.1, 1.7], "600 K": [1.2, 1.2, 1.3, 1.9], "900 K": [1.6, 1.6, 1.7, 2.3]}, "seebeck_mass_in_electron_masses": {"300 K": [0.87, 0.89, 1.0, 1.9], "600 K": [1.2, 1.2, 1.3, 1.6], "900 K": [1.3, 1.3, 1.3, 1.3]}, "highest_power_factor_over_relaxation_time_1e10_W_per_m_K2_s": {"300 K": 5.3, "600 K": 14, "900 K": 18}, "doping_at_that_power_factor_per_cm3": {"300 K": 1e+21, "600 K": 5e+20, "900 K": 4e+20}, "seebeck_coefficient_at_that_power_factor_microvolt_per_K": {"300 K": 57, "600 K": 129, "900 K": 167}, "with_a_coefficient_of_at_least_100_microvolt_per_K": {"highest_power_factor_over_relaxation_time_1e10_W_per_m_K2_s": {"300 K": 4.4}, "doping_at_that_power_factor_per_cm3": {"300 K": 2e+20}, "seebeck_coefficient_at_that_power_factor_microvolt_per_K": {"300 K": 100}}, "gap_of_these_bands_eV": 0.67}, "ground_state": {"method": "r²SCAN+rVV10", "program": "dft", "energy_above_hull_meV_per_atom": 0, "magnetic_order": "none"}, "notes_on_the_results": {"notes": ["The undoped crystal's own electrons and holes change the coefficient by 10 μV/K or more up to 10¹⁸ per cm³ at 600 K and up to 10¹⁹ at 900 K, and the second set's often at heavier doping and lower temperature too. Those values, of which some even have their sign reversed, hang on the gap, and on giving electrons and holes the same relaxation time. r²SCAN usually makes a gap too narrow. HSE06 gives these bands a gap of 0.91 eV.", "The bands have a gap of 0.67 eV, against a gap of 0.68 eV without spin–orbit coupling.", "Within 0.3 eV of their top, the valence bands have maxima at Γ (one valley) and at the zone-boundary point k = (0, 0.5, 0) (one valley, 0.15 eV lower). Here k is in the reciprocal axes of the conventional cell. Valleys with a barrier of under 15 meV between them count as one. Where two bands cross, the interpolation can make the crossing look like a valley.", "The sums count the calculated bands' states within 1.2 eV of the band edges, with BoltzTraP2's limit on the Fermi function's argument (fd._FD_XMAX) set to 60. For the second set, our script finds the mean squared velocity at each energy in bins of 0.005 meV, on up to eight randomly shifted k-meshes.", "BoltzTraP2 interpolated the bands from 997 k-points that symmetry leaves distinct, and misses further points near the edges by about 1 meV. The crystal's lattice planes lie up to 9.7 Å apart, so each k-point near a band edge was put on a line of 12 across the zone, at right angles to those planes. As a check, the sums were repeated with lines of half as many, and with a Fourier series that is smoother from one line to the next, each time with other random shifts. That changes the given tables of Seebeck coefficients and conductivities by 5% or less, with a coefficient's size taken as at least 86 μV/K and at most 500.", "The undoped values hang on the gap, and the coefficient above all on the assumption that electrons and holes have the same relaxation time. At 300 K the two sets disagree even in its sign, so the bands alone don't settle it. At 300 K they hold only for a perfect crystal, since a real one's defects can outnumber so few carriers.", "The highest power factor is sought among the dopings of 10¹⁷ to 10²¹ per cm³ that give the coefficient the carriers' own sign, and leave the Fermi level within 0.5 eV of the gap. At 300 K it is still rising at one of those limits. At 300 K its coefficient is under 100 μV/K in size, so the carriers' own conduction of heat would leave a poor thermoelectric.", "The remaining notes are on the crystal's structure and ground state.", "At its size, the gap in r²SCAN+rVV10 is typically 20 to 40% too narrow, by our tests, and can be under half the real one."]}, "run_times": {"this_property": ["r²SCAN single point (20 atoms, 16 k-points): 16 s on 4 vCPUs (AMD EPYC).", "r²SCAN single point (20 atoms, 72 k-points): 14 s on 16 vCPUs (AMD EPYC).", "r²SCAN single point with band energies, 3 runs (20 atoms, 40 k-points): from 13 s (bands at 29 k-points) to 34 s (bands at 99 k-points) on 16 vCPUs (AMD EPYC), summing to 62 s.", "r²SCAN+SOC single point with band energies, 5 runs (20 atoms, 36 k-points): from 46 s (bands at 20 k-points) to 2.8 min (bands at 122 k-points) on 16 vCPUs (AMD EPYC), summing to 9.8 min.", "r²SCAN+SOC single point with band energies, 4 runs (20 atoms, 36 k-points): from 2.9 min (bands at 153 k-points) to 7.7 min (bands at 152 k-points) on 16 vCPUs (Intel Xeon), summing to 21 min.", "BoltzTraP2, band interpolation and Boltzmann transport, 3 runs (20 atoms, 16 bands): from 12 s to 29 s (both of those: 997 irreducible k-points) on 4 vCPUs (AMD EPYC), summing to 65 s.", "BoltzTraP2, band interpolation and search for valleys (20 atoms, 16 bands, 393 irreducible k-points): 6 s on 4 vCPUs (AMD EPYC).", "Together these used 8.7 vCPU-hours."]}}